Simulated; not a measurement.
{"film": "amorphous In–Ga oxide (In:Ga = 1:1)", "defect": "one added H", "method": "Plane-wave PAW DFT in VASP 6.6.1, with the potentials In_d, Ga_d_GW, Zn, O and H, at 450 eV, in a periodic amorphous cell of about 72 metal atoms, made self-consistent at the one k-point (¼, ¼, ¼). Each run begins with a rough one in PBEsol, which in a charged cell gives a BRMIX warning, as it starts from neutral atoms. Every run is a single point at a structure that r²SCAN relaxed in our DFT code, in a cell that a learned potential had quenched. A defect's structure is a minimum from a search about one site. It needn't be the lowest there, nor its charge the stable one. The cell has one defect for about 100 O, and a uniform background cancels any charge. Its O are matched to the perfect film's by the least movement, which also names any vacant site, and a distance from the defect is from the nearest of that site and its H. r²SCAN and LAK are meta-GGAs, and HSE06 is a screened hybrid. A quadrupole coupling, as NMR sees it, is C_Q = eQV_zz/h, where V_zz is the largest principal value in size of the electric field gradient at the nucleus, with the atoms at rest and no spin. η is that tensor's asymmetry, from 0 to 1, and near 1 the sign of C_Q means little. Q is 2.85783 for ²H, −25.58 for ¹⁷O, 772 for ¹¹⁵In, 107 for ⁷¹Ga and 122 for ⁶⁷Zn, in mb (Pyykkö, Mol. Phys. 116, 1328, 2018), the last good to 8%. The cores are frozen, so their polarisation is left out. The atoms described are any H, any hydroxyl's O, the nearest metal to any H on metal and, where electrons are trapped, the nearby metal or pair of metals whose spheres gain most s electrons in r²SCAN. Beside an H, those must also match the metals that hold the electrons in our DFT code. If that leaves no O or no metal, the most changed one is added, which is that within 4 Å whose 1s level the defect moves most, up or down. In, Ga and Zn count as bonded to O within 2.65, 2.35 and 2.5 Å, and to H within 2.45, 2.2 and 2.25, and H to O within 1.3.", "film's_making": "The film is modelled by 8 cubic, periodic and stoichiometric cells of 180 atoms, with no surface and no hydrogen of their own. A learned potential cooled each from a melt, at 10 K/ps from 1,900 to 700 K, at no pressure. r²SCAN relaxed the cells to zero pressure, though a cube keeps a shear stress of about 1 GPa, and aged them: it put a vacancy (neutral, and +2) or a proton at each O, or a hydride beside each metal atom, relaxed, undid that and relaxed again, and kept any form that was over 0.04 eV lower with no O–O or metal–metal bond. A wider search can still find lower ones. A sputtered or ALD film isn't made so, and its structure may differ.", "known_errors": "Against PySCF's r²SCAN with all electrons in 11 small molecules, the gradients at In, Ga and Zn were on average 10 to 12% too small with the usual potentials, and 2 to 4% with semicore ones, which free the next s and p shells. With either they were about 4% too small at O, and 3% too large at H. In four cells of amorphous InGaZnO₄, semicore potentials raised In's by 10%, Ga's by 9% and Zn's by 4%. No value here is corrected for that. In five defects' cells with the usual potentials, a cutoff of 600 eV or four k-points moved an element's in r²SCAN by under 1% on average. No larger cell was tried, and no second code has repeated a film.", "lab_check": "Against seven measured couplings of Zn, Ga and O in crystalline oxides and hydroxides, r²SCAN's median miss was 20%, which misses our bar of 15%, LAK's 20% and HSE06's 18%. r²SCAN's were 20 to 26% too small at three Ga, 43% at the one Zn, and up to 17% too large at three O. With semicore potentials, which we tried afterwards, its median miss was 18%. We found none at In or H, or in a film.", "series": "Quadrupole couplings: added H atoms in amorphous In–Ga oxide (In:Ga = 1:1)", "cell": {"name": "cell 7, site 87", "atoms_with_no_defect": "In36 Ga36 O108", "side_Å": 13.26, "film's_density_g/cm³": 6.02}, "charge": "+1", "hydrogen_is": "a hydroxyl", "atoms_within_4_Å_of_the_defect_or_described_below,_by_their_numbers_in_this_cell,_xyz_in_Å": "H 180: 0.00 0.00 0.00; O 99: -0.93 0.23 0.21; O 98: 1.55 0.49 -0.98; Ga 54: -0.82 1.74 1.49; O 139: 1.29 -2.11 0.19; Ga 67: -2.12 -1.27 0.28; Ga 48: 0.30 1.02 -2.28; Ga 49: 1.62 -1.35 -1.44; O 87: 0.10 -1.05 -2.40; O 159: 0.77 2.47 0.96; O 76: -1.32 -2.91 0.02; O 128: -0.68 0.82 3.04; In 19: 2.72 1.70 0.31; In 29: -0.79 -1.42 3.15; O 82: -2.60 -1.26 2.06; O 80: 1.27 -1.22 3.12; O 167: 3.03 0.35 1.89; O 122: -3.28 -1.01 -1.12; In 14: 2.77 -1.72 1.59; O 156: -1.27 1.16 -3.21; O 154: -2.52 2.40 1.33; O 125: 0.61 3.00 -2.17; Ga 66: 0.38 -3.81 0.08", "nuclei": [{"nucleus": "²H of atom 180", "is": "a hydroxyl's H", "neighbours_(and_how_many_O_each_metal_has)": "nearest O at 0.977 and 1.90 Å; its O has Ga at 1.92 Å (4 O), Ga at 1.98 Å (4 O)", "C_Q_MHz": {"r²SCAN": 0.256, "LAK": 0.256, "HSE06": 0.257}, "η": {"r²SCAN": 0.07, "LAK": 0.07, "HSE06": 0.07}}, {"nucleus": "¹⁷O of atom 99", "is": "a hydroxyl's O", "neighbours_(and_how_many_O_each_metal_has)": "Ga at 1.92 Å (4 O), Ga at 1.98 Å (4 O); H at 0.977 Å", "from_the_defect_Å": 0.98, "in_the_perfect_film": "Ga at 1.89 Å (4 O), Ga at 1.89 Å (4 O), Ga at 1.98 Å (5 O)", "moved_from_there_Å": 0.5, "in_the_perfect_film_in_r²SCAN": {"C_Q_MHz": 6.02, "η": 0.4}, "C_Q_MHz": {"r²SCAN": 6.13, "LAK": 6.0, "HSE06": 6.29}, "η": {"r²SCAN": 0.73, "LAK": 0.84, "HSE06": 0.71}}, {"nucleus": "⁷¹Ga of atom 49", "is": "the most changed metal within 4 Å", "neighbours": "O at 1.82, 1.83, 1.88 and 1.90 Å; nearest metal Ga at 2.84 Å", "from_the_defect_Å": 2.56, "in_the_perfect_film": "O at 1.82, 1.83, 1.86 and 1.88 Å; nearest metal Ga at 2.78 Å", "moved_from_there_Å": 0.12, "in_the_perfect_film_in_r²SCAN": {"C_Q_MHz": 10.4, "η": 0.44}, "C_Q_MHz": {"r²SCAN": 18.4, "LAK": 18.6, "HSE06": 19.1}, "η": {"r²SCAN": 0.45, "LAK": 0.44, "HSE06": 0.45}}], "other_atoms_within_4_Å": {"columns": "the atom (and its neighbours), its distance from the defect in Å, C_Q in MHz in the perfect film in r²SCAN, the same here in r²SCAN, LAK and HSE06, and η here in r²SCAN", "rows": ["O 98 (InGa2) 1.90 4.94 4.37 4.11 4.57 0.44", "Ga 54 (4 O) 2.43 14.3 27.3 27.8 28.3 0.32", "O 139 (InGa2) 2.48 5.57 5.32 5.01 5.49 0.43", "Ga 67 (4 O) 2.49 15.5 16.6 16.7 17.1 0.73", "Ga 48 (5 O) 2.51 -28.0 -27.1 -27.5 -28.2 0.42", "O 87 (InGa2) 2.62 5.06 4.79 4.42 5.00 0.27", "O 159 (InGa2) 2.76 4.73 4.49 -4.17 4.74 0.97", "O 76 (Ga3) 3.19 5.06 4.89 4.53 5.12 0.43", "O 128 (InGa2) 3.22 3.72 3.47 3.25 3.61 0.51", "In 19 (6 O) 3.22 60 -50 -50 -54 0.65", "In 29 (5 O) 3.54 233 234 230 247 0.85", "O 82 (In2Ga) 3.54 7.25 7.01 6.62 7.22 0.19", "O 80 (In3Ga) 3.58 3.91 4.36 4.10 4.52 0.64", "O 167 (In2Ga) 3.59 4.06 3.51 3.14 3.80 0.24", "O 122 (InGa2) 3.61 5.24 5.19 4.81 5.40 0.94", "In 14 (5 O) 3.62 180 179 176 186 0.19", "O 156 (In2Ga) 3.65 4.77 5.35 5.03 5.57 0.71", "O 154 (In2Ga) 3.73 5.39 5.49 5.02 5.79 0.76", "O 125 (Ga3) 3.76 5.18 4.94 4.64 5.12 0.70", "Ga 66 (5 O) 3.83 19.8 16.7 16.8 17.3 0.28"]}, "run_times": ["r²SCAN ground state, with core levels and field gradients, in VASP, 2 runs (180 to 181 atoms): 663 to 722 s each on 16 vCPUs (AMD EPYC, Intel Xeon).", "LAK ground state, with core levels and field gradients, in VASP (181 atoms): 566 s on 16 vCPUs (AMD EPYC).", "HSE06 ground state, with core levels and field gradients, in VASP (181 atoms): 2,727 s on 16 vCPUs (AMD EPYC)."]}